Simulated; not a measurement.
{"formula": "Ni4Pd5", "space_group": "I4/mmm", "property": "phonon-limited electrical resistivity", "method": {"name": "Harmonic phonons and their coupling to each spin's electrons by linear response in PBEsol, without spin–orbit coupling, and then the Boltzmann equation with the spins held in the ground state's order, whose result our own script scales to the converged plasma energies", "program": "dft", "known_error": "It leaves out magnons and disorder of the spins, and in our tests it gave 0.24 to 0.79 times the measured resistivities of seven magnets that are ordered at 300 K, and Fe's current a polarisation of 21%, against 77% measured in a film (arXiv:2412.20531)."}, "notes": ["Ni and Pd are ordered here on sites with like surroundings, over which a real sample may mix them at random. The resistivity is the ordered model's. Scattering by disorder is left out, and can far outweigh the phonons', so the disordered alloy's may be many times higher.", "The mesh of phonons stands for a supercell 11 Å wide.", "The resistivity that is given without an axis is the inverse of the conductivity's mean over directions, any mean free path is a mean too, and each plasma energy a root mean square.", "The current is shared between the spins by Ziman's formula, as if only phonons scattered, and no collision flipped a spin.", "Magnons and disorder of the spins are left out. They add to the resistivity and mix the two spins' currents, the more so the nearer the ordering temperature is, which isn't calculated here.", "A magnet's phonons are interpolated plainly, with no correction from the mesh for the Fermi surface, which can put λ a fifth or more off.", "These numbers are for spins that are held in order, which can itself make directions differ. If the real crystal orders only below 300 K, or not at all, then at 300 K its current isn't polarised, and any disordered moments may scatter more than the phonons do.", "It's in PBEsol since we don't run r²SCAN's linear response on magnets.", "The remaining notes are on the crystal's structure and ground state.", "r²SCAN can give a metal moments that are too large, or that the real one lacks, and can choose the wrong order."], "caution": "Some of these results are doubtful; see the notes after them.", "structure": {"cell": {"a": 7.889, "c": 3.839}, "sites": [["Ni", "8i", 0.3448, 0, 0], ["Pd", "2a", 0, 0, 0], ["Pd", "8h", 0.329, 0.329, 0]], "relaxed_in": "r²SCAN", "starting_structure": "a calculated one from the Alexandria database"}, "values": {"resistivity_300K_microohm_cm": 4.3, "resistivity_by_axis_300K_microohm_cm": {"a": 4.6, "c": 3.9}, "current_weighted_mean_free_path_300K_nm": 36, "currents_spin_polarisation_towards_the_majority_percent": 77, "largest_size_of_that_polarisation_along_any_direction_percent": 78, "carriers_by_spin": {"majority": {"plasma_energy_eV": 4.7, "states_at_fermi_level_per_eV_per_atom": 0.23, "electron_phonon_coupling_lambda": 0.12, "transport_electron_phonon_coupling": 0.1}, "minority": {"plasma_energy_eV": 3.8, "states_at_fermi_level_per_eV_per_atom": 1.62, "electron_phonon_coupling_lambda": 0.47, "transport_electron_phonon_coupling": 0.5}}}, "ground_state": {"method": "r²SCAN", "program": "dft", "energy_above_hull_meV_per_atom": 38, "magnetic_order": "ferromagnetic"}, "notes_on_the_results": {"notes": ["The values aren't for the structure given, but for the one to which it relaxes again in PBEsol, where its volume is 3.1% smaller. The moments within its atoms' spheres are 14% below the ground state's, and its net moment is 4.38 μB per formula unit, against the ground state's 4.93.", "Any mean free path isn't scaled to the converged plasma energies, and its convergence wasn't checked. With an eighth of the points on the mesh for the Fermi surface, the resistivity differs by up to 3%. For any spin that carries much of the current, the full mesh's density of states is within 3% of the converged one. The phonons' own mesh wasn't refined. The phonons were calculated directly at none of the wavevectors that would double the primitive cell, so an instability there could be missed.", "The remaining notes are on the crystal's structure and ground state.", "Another structure of this formula, one from Alexandria in space group Immm, lies 8 meV per atom below the crystal."]}, "run_times": {"this_property": ["PBEsol single point, 2 runs (9 atoms, spin-polarised): 7 s (81 k-points) and 44 s (1,029 k-points) on 4 vCPUs.", "PBEsol relaxation (9 atoms, 320 k-points, spin-polarised, 5 steps): 19 s on 4 vCPUs (AMD EPYC).", "PBEsol DFPT electron–phonon coupling with its ground state and Boltzmann resistivity (9 atoms, 9×9×9 k-mesh, 3×3×3 q-mesh, 22×22×22 fine k- and q-mesh, spin-polarised): 2.6 h on 60 vCPUs (Intel Xeon).", "Together these used 158 vCPU-hours."]}}